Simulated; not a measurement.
{"formula": "Fr2AgBr5", "space_group": "I4mm", "property": "refractive index and optical absorption", "method": {"name": "r²SCAN+rVV10 by independent particles, moved to HSE06's gap, without excitons, local fields, phonons or spin–orbit coupling", "program": "dft", "known_error": "In our tests on 54 crystals with direct gaps over 1.2 eV, it missed the refractive index measured below the gap by 3% on average, while Abbe numbers were about a quarter too high, and absorption near the edge was often only half the measured."}, "notes": ["The onsets share the error of HSE06's gap. In our tests on 80 compounds of Cu or Ag, HSE06 missed the measured gap by 0.35 eV on average, and was usually too narrow.", "The remaining notes are on the crystal's structure and ground state.", "Nearly all the compounds of Fr from which the hull is built are copies of like elements' compounds, so a missing competing phase is likelier than usual.", "With spin–orbit coupling a gap in r²SCAN+rVV10 is usually too narrow, so it needn't be nearer the real one than the gap without."], "caution": "Some of these results are doubtful; see the notes after them.", "values": {"refractive_index_at_long_wavelengths": 2.8, "electronic_permittivity": 7.87, "refractive_index_at_589_nm": 1.21, "refractive_index_at_589_nm_by_polarisation": {"across c": 1.33, "along c": 1.21}, "birefringence_at_long_wavelengths": 1.031, "birefringence_at_589_nm": 0.118, "abbe_number": null, "onset_of_direct_absorption_at_1_per_μm_eV": 1.12, "onset_above_band_gap_eV": 0.18, "onset_of_direct_absorption_at_10_per_μm_eV": 1.17, "direct_absorption_at_589_nm_per_μm": 27, "efficiency_of_an_ideal_solar_cell_0.5_μm_thick_by_direct_absorption_percent": 25.7}, "structure": {"cell": {"a": 7.694, "c": 10.308}, "sites": [["Fr", "4b", 0, 0.5, 0], ["Ag", "2a", 0, 0, 0.2248], ["Br", "2a", 0, 0, 0.9365], ["Br", "8c", 0.2299, 0.2299, 0.2525]], "relaxed_in": "r²SCAN+rVV10", "starting_structure": "a guess, made by putting other elements into another crystal's structure, with its cell estimated from like compounds, by learned potentials and a fit to DFT's volumes"}, "ground_state": {"method": "r²SCAN+rVV10", "program": "dft", "energy_above_hull_meV_per_atom": 65, "magnetic_order": "none"}, "notes_on_the_results": {"notes": ["Every transition is moved up by 0.42 eV, which makes the least direct gap 1.11 eV, as in HSE06. The band gap in HSE06 is 0.94 eV, and without phonons nothing is absorbed between the two.", "The transition across r²SCAN+rVV10's least direct gap, at Γ, is forbidden or nearly so: its Kane energy 2|p|²/m is under 0.01 eV. The first transition at that point whose mean Kane energy is 1 eV or more lies 0.16 eV higher. But absorption is strong just above that gap, so the transition across the least direct gap doesn't describe the edge.", "The polarisations' onsets lie close together: their spread, from where one reaches 1 per μm to where all do, is 0.01 eV.", "Up to 8 eV, the mean ε₂, smoothed by 0.1 eV, has peaks of 20 at 1.3 eV, 0.85 at 2.6 eV, 3.1 at 3.7 eV and 0.50 at 5.1 eV.", "Light of 589 nm lies above the direct gap, so the index there is the real part of a complex one, which we haven't tested and which can change fast with the wavelength. The mean index doesn't rise from 656 nm to 486, where it is 1.39 and 1.28, so it has no Abbe number.", "Sunlight (AM1.5G) offers 51.3 mA/cm² above the band gap of 0.94 eV, of which a film 500 nm thick on a mirror, with no reflection at its front, absorbs 42.9 by direct transitions. With only the radiative loss of a perfect absorber with that gap, a film's efficiency would be 25.7%.", "Spin–orbit coupling, which is left out, narrows the least direct gap by 0.13 eV, and may move the onsets by as much.", "The remaining notes are on the crystal's structure and ground state.", "At its size, the gap in r²SCAN+rVV10 is typically 20 to 40% too narrow, by our tests, and can be under half the real one."]}, "run_times": {"this_property": ["HSE06 single point with band energies (8 atoms, 75 k-points, bands at 5 k-points): 16 s on 32 vCPUs (AMD EPYC).", "HSE06 single point (8 atoms, 75 k-points): 10 s on 16 vCPUs (AMD EPYC).", "r²SCAN+rVV10 single point with independent-particle optics, 2 runs (8 atoms, 5×5×5 k-mesh): 44 s (1 k-point for the optics, 15 empty bands) and 3.1 min (52 empty bands, k·p interpolation between the k-points) on 4 vCPUs (AMD EPYC).", "Together these used 27 vCPU-minutes."]}}